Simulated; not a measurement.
{"formula": "AlCr4S8", "space_group": "F-43m", "property": "lattice thermal conductivity", "of": {"temperature_K": 600}, "method": {"name": "the phonons' Boltzmann equation with three-phonon, four-phonon and isotope scattering but none by electrons or spins, and wave-like tunnelling between branches, on forces from r²SCAN", "program": "The DFT code, phono3py 4.13 and FourPhonon 1.3, with our own scripts for the force constants", "known_error": "In our test on six metals, against the lattice's part in published calculations that have the electrons' scattering, three came within 15% and three were about 2 to 4 times too high, and four carbides and nitrides that we checked for their high values were 4 to 9 times too high."}, "notes": ["The crystal is taken as perfectly ordered, and any mixing of its elements on one kind of site, as in a solid solution, would usually lower the conductivity, and greatly if their masses differ widely.", "The conductivity is a mean over directions, for the perfect lattice as it is at 0 K, whether or not that survives to this temperature.", "The force constants were fitted to the forces in 60 randomly displaced supercells, without the long-range forces of Born charges, which need a gap.", "The forces are those of the ferromagnetic state that was calculated, at 0 K. Heat that the spins carry is left out, and so is their scattering of phonons. That scattering would lower the lattice's part, above all where the spins are disordered.", "In r²SCAN the crystal has no gap, or one of under 0.1 eV. Heat that electrons carry, which is most of a good metal's, is left out, and so is their scattering of phonons. In our test, InAs, InSb and black phosphorus, whose calculated gaps are under 0.1 eV, came within 13% of their measured conductivities. Cu, TiC and θ-TaN came within 15% of the lattice's part in published calculations that have that scattering, but W was 4 times as high. Al was about 2 to 3.5 times as high as published even without it. TiN, HfN, TaC and NbC, which were checked for their high values, were 4 to 9 times as high as published lattice parts.", "The strongest bonds set the cubic forces' share, which says little of a loosely held atom.", "The carriers' medians are weighted by the heat that each mode carries, and that of the free path needn't be the product of the other two. These medians follow whichever modes still carry the heat, so more scattering can raise them.", "Branches are counted from the lowest at each wavevector.", "The phonons' mesh has 729 wavevectors, and a listed mode's share of the heat is that of all its equivalent wavevectors together. The modes nearest Γ also stand for the longer waves that the mesh misses, so their shares, and those of the lowest frequencies, depend on the mesh. The four-phonon rates are sampled at random, so the lifetime and share of a mode that is scattered mostly that way can be far off.", "Tunnelling between branches is in the conductivity, and is left out of the shares of the heat and of the medians.", "An element's sites are numbered in the order in which the structure lists them.", "The heat capacity and the diffusivity too are the vibrations' alone.", "The supercells' electrons are smeared by 0.2 eV, which weakens any anomaly that comes from the Fermi surface.", "Wavevectors q are in the reciprocal axes of the conventional cell.", "The remaining notes are on the crystal's structure and ground state.", "Without a U, r²SCAN can turn an insulating sulfide or selenide with moments into a metal, as r²SCAN did GaV₄S₈ in our tests, though most such metals had no gap in HSE06 either.", "r²SCAN can give a metal moments that are too large, or that the real one lacks, and can choose the wrong order."], "caution": "Some of these results are doubtful; see the notes after them.", "values": {"conductivity_W_per_m_K": 2.7, "isotopically_pure_conductivity_W_per_m_K": 2.7, "conductivity_in_100_nm_grains_W_per_m_K": 2.1, "frequency_below_which_heat_is_carried_in_100_nm_grains_cm-1": {"50%": 69, "90%": 177}, "percent_of_heat_by_the_lowest_three_branches_in_100_nm_grains": 76, "lattice_thermal_diffusivity_mm2_per_s": 1.3, "isochoric_heat_capacity_MJ_per_m3_K": 2.16, "heat_carriers": {"median_free_path_nm": 18, "median_speed_km_per_s": 2.9, "median_lifetime_ps": 5.6, "percent_of_heat_capacity_that_carries_half_the_heat": 0.87}, "frequency_below_which_heat_is_carried_cm-1": {"50%": 60, "90%": 164}, "percent_of_heat_by_frequency_cm-1": {"0 to 25": 14, "25 to 50": 28, "50 to 75": 25, "75 to 100": 14, "100 to 125": 5, "125 to 150": 3, "150 to 175": 4, "175 to 200": 2, "200 to 225": 2, "over 225": 5}, "percent_of_heat_by_branch": {"1": 23, "2": 29, "3": 30, "4": 2, "5": 1, "6": 2, "7 to 39": 13}, "modes_that_carry_the_most_heat": [{"branch": 3, "at": "q = (1/9, 1/9, 1/9)", "equivalent_wavevectors": 8, "frequency_cm-1": 39, "speed_km_per_s": 5.8, "lifetime_ps": 19, "percent_of_heat": 8.6}, {"branch": 3, "at": "q = (1/3, 1/9, 1/9)", "equivalent_wavevectors": 24, "frequency_cm-1": 69, "speed_km_per_s": 5.0, "lifetime_ps": 6.0, "percent_of_heat": 4.3}, {"branch": 3, "at": "q = (2/9, 0, 0)", "equivalent_wavevectors": 6, "frequency_cm-1": 42, "speed_km_per_s": 5.4, "lifetime_ps": 15, "percent_of_heat": 4.2}, {"branch": 1, "at": "q = (2/9, 0, 0)", "equivalent_wavevectors": 6, "frequency_cm-1": 25, "speed_km_per_s": 3.2, "lifetime_ps": 36, "percent_of_heat": 3.6}, {"branch": 2, "at": "q = (2/9, 0, 0)", "equivalent_wavevectors": 6, "frequency_cm-1": 25, "speed_km_per_s": 3.2, "lifetime_ps": 36, "percent_of_heat": 3.6}, {"branch": 1, "at": "q = (1/9, 1/9, 1/9)", "equivalent_wavevectors": 8, "frequency_cm-1": 19, "speed_km_per_s": 2.9, "lifetime_ps": 28, "percent_of_heat": 3.3}, {"branch": 2, "at": "q = (1/9, 1/9, 1/9)", "equivalent_wavevectors": 8, "frequency_cm-1": 19, "speed_km_per_s": 2.9, "lifetime_ps": 28, "percent_of_heat": 3.3}, {"branch": 3, "at": "q = (2/9, 2/9, 0)", "equivalent_wavevectors": 12, "frequency_cm-1": 60, "speed_km_per_s": 5.1, "lifetime_ps": 7.3, "percent_of_heat": 3.0}], "heat_capacity_weighted_anharmonic_linewidth_percent_of_frequency": 2.2, "cubic_forces_at_classical_thermal_displacements_percent_of_harmonic": 25, "four_phonon_percent_of_heat_carrying_phonons_scattering": 18, "tunnelling_percent_of_conductivity": 8}, "structure": {"cell": {"a": 9.875}, "sites": [["Al", "4a", 0, 0, 0], ["Cr", "16e", 0.3823, 0.3823, 0.3823], ["S", "16e", 0.1329, 0.1329, 0.1329], ["S", "16e", 0.6188, 0.6188, 0.6188]], "relaxed_in": "r²SCAN", "starting_structure": "a calculated one from the Alexandria database"}, "ground_state": {"method": "r²SCAN", "program": "dft", "energy_above_hull_meV_per_atom": 21, "magnetic_order": "ferromagnetic"}, "notes_on_the_results": {"notes": ["The conductivity would be 21% higher without four-phonon scattering, and unchanged in the relaxation-time approximation.", "Our own correction for the longest sound waves, which phono3py's mesh samples poorly, gives 12% of the conductivity.", "The grains' walls are taken to scatter every phonon. The conductivity in grains includes 0.23 W/(m K) of tunnelling, which was calculated again with the walls' scattering added to the modes' widths.", "Tunnelling isn't calculated again for the mean values without four-phonon scattering and with one isotope of each element, but is held at 0.23 W/(m K).", "By the fitted force constants, the lowest optical mode at Γ is 129 cm⁻¹, with 61% of its kinetic energy on Cr and 39% on S (28% on S2 and 11% on S1); and the lowest mode of the waves that double the cell, at L, is 70 cm⁻¹, moving the atoms mostly across the wavevector, with 50% of its kinetic energy on S (26% on S2 and 24% on S1) and 47% on Cr. A mode can be low because its atoms are heavy, so these shares needn't show which atom is held most loosely. But a separate calculation by frozen waves gave 92 cm⁻¹ for the lowest optical mode at Γ and 7 cm⁻¹ for the lowest mode of the waves that double the cell. So at least one of the two calculations is off there, and the conductivity may be too.", "In its harmonic spectrum, by frozen waves, a mode at Γ or on the zone's boundary is too soft, beside the calculation's noise, to be sure of its frequency or that it's real.", "The remaining notes are on the crystal's structure and ground state.", "The ground state's Fermi level lies less than 0.1 eV below a gap of about 1.1 eV, with 1 hole between them for every 13 atoms."]}, "run_times": {"this_property": ["Drawing of randomly displaced supercells: 1 s on 4 vCPUs (AMD EPYC).", "r²SCAN single point, 64 runs (spin-polarised): from 23 s (39 atoms, 24 k-points) to 2.5 min (65 atoms, 50 k-points) on 16 vCPUs, summing to 48 min.", "phono3py and FourPhonon, phonon Boltzmann transport with three-phonon scattering and randomly sampled four-phonon processes, after a fit of force constants to given forces (13 atoms, 729 three-phonon q-points): 87 s on 16 vCPUs (AMD EPYC).", "Together these used 13 vCPU-hours."]}}